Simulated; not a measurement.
{"series": "Ions by the loss of OMe from HfCp(OMe)ₙ, in the gas", "what_changes": "the number of OMe ligands, n", "about": "These values are gathered from the members' own records, and the series may have further members that aren't given here. A pair of members is compared in the methods that have both. The methods disagree on it if two put it in opposite orders, each by more than any stated margin, and it's otherwise too close to tell if one is within that margin. Signs are counted likewise. A percentage is null where the mean size is within the margin. Agreement between methods doesn't show that they're right.", "quantities": [{"quantity": "the threshold at 0 K of dissociative attachment, with the electron on what is lost, in eV", "methods_and_checks": ["A threshold is the least energy that an electron has to bring for the parts at rest, with no barrier or resonance calculated, and a negative one means that the step gives out energy. Single points in PySCF, in a triple-zeta basis with diffuse functions (quadruple zeta for CCSD(T)), on ωB97X-D3(BJ) structures, with a shared spin–orbit shift and, unless the value is vertical, zero-point energy. A member may never have been made. Each ion has the lowest form that any start reached. Other isomers weren't searched for, and may lie lower. Thresholds of attachment aren't checked against measurements."], "members": [{"member": "e⁻ + HfCp(OMe) → HfCp + OCH3⁻", "note": "In ωB97M-V, HfCp(OMe) is a mixture of spins (⟨S²⟩ is 0.26, against 0.00 for a pure singlet), and no energy is corrected for that. In the reference determinant of CCSD(T), HfCp is a mixture of spins (⟨S²⟩ is 0.97, against 0.75 for a pure doublet), which makes CCSD(T) and B2GP-PLYP-D3(BJ) less sure.", "ωB97M-V": 3.8, "PBE0-D3(BJ)": 3.73, "r²SCAN-D4": 3.77, "B2GP-PLYP-D3(BJ)": 3.89, "CCSD(T)": 3.7}, {"member": "e⁻ + HfCp(OMe)2 → HfCp(OMe) + OCH3⁻", "note": "In ωB97M-V, HfCp(OMe) is a mixture of spins (⟨S²⟩ is 0.26, against 0.00 for a pure singlet), and no energy is corrected for that.", "ωB97M-V": 3.44, "PBE0-D3(BJ)": 3.55, "r²SCAN-D4": 3.65, "B2GP-PLYP-D3(BJ)": 3.64}, {"member": "e⁻ + HfCp(OMe)3 → HfCp(OMe)2 + OCH3⁻", "ωB97M-V": 3.39, "PBE0-D3(BJ)": 3.27, "r²SCAN-D4": 3.26, "B2GP-PLYP-D3(BJ)": 3.44}], "agreement": {"margin": 0.05, "all methods": {"on_each_member's_sign": {"agree": 3, "disagree": 0}, "on_each_pair's_order": {"agree": 2, "disagree": 0, "too_close_to_tell": 1}}, "PBE0-D3(BJ) against ωB97M-V": {"on_each_member's_sign": {"agree": 3, "disagree": 0}, "on_each_pair's_order": {"agree": 2, "disagree": 0, "too_close_to_tell": 1}, "mean_difference": -0.0267, "mean_absolute_difference_as_percent_of_the_mean_size": 2.8, "mean_absolute_difference_in_changes_between_members_as_percent_of_their_mean_size": 56.1}, "r²SCAN-D4 against ωB97M-V": {"on_each_member's_sign": {"agree": 3, "disagree": 0}, "on_each_pair's_order": {"agree": 2, "disagree": 0, "too_close_to_tell": 1}, "mean_difference": 0.0167, "mean_absolute_difference_as_percent_of_the_mean_size": 3.5, "mean_absolute_difference_in_changes_between_members_as_percent_of_their_mean_size": 82.9}, "B2GP-PLYP-D3(BJ) against ωB97M-V": {"on_each_member's_sign": {"agree": 3, "disagree": 0}, "on_each_pair's_order": {"agree": 2, "disagree": 0, "too_close_to_tell": 1}, "mean_difference": 0.113, "mean_absolute_difference_as_percent_of_the_mean_size": 3.2, "mean_absolute_difference_in_changes_between_members_as_percent_of_their_mean_size": 36.6}}}, {"quantity": "the threshold at 0 K of dissociative ionisation, in eV", "methods_and_checks": ["A threshold is the least energy that an electron has to bring for the parts at rest, with no barrier or resonance calculated, and a negative one means that the step gives out energy. Single points in PySCF, in a triple-zeta basis with diffuse functions (quadruple zeta for CCSD(T)), on ωB97X-D3(BJ) structures, with a shared spin–orbit shift and, unless the value is vertical, zero-point energy. A member may never have been made. Each ion has the lowest form that any start reached. Other isomers weren't searched for, and may lie lower. The check that follows covers only the members that are marked as within it. On 16 measured thresholds of dissociative ionisation (of halomethanes, three hydrides and three carbonyls), ωB97M-V is off by a mean of 0.25 eV (2.1%), which passes the limit of 3% that was set beforehand, as do its trends."], "members": [{"member": "e⁻ + HfCp(OMe) → HfCp⁺ + OCH3 + 2 e⁻", "note": "The methods disagree on the spin of HfCp⁺: the triplet is lower in PBE0-D3(BJ) and r²SCAN-D4, by up to 0.08 eV. The relaxed HfCp⁺ is taken as the singlet in every method. In ωB97M-V, HfCp(OMe) is a mixture of spins (⟨S²⟩ is 0.26, against 0.00 for a pure singlet), and no energy is corrected for that. Its own record has more doubts.", "ωB97M-V": 11.23, "PBE0-D3(BJ)": 11.01, "r²SCAN-D4": 11.05, "B2GP-PLYP-D3(BJ)": 11.32, "CCSD(T)": 11.41}, {"member": "e⁻ + HfCp(OMe)2 → HfCp(OMe)⁺ + OCH3 + 2 e⁻", "ωB97M-V": 10.87, "PBE0-D3(BJ)": 10.71, "r²SCAN-D4": 10.81, "B2GP-PLYP-D3(BJ)": 10.95}, {"member": "e⁻ + HfCp(OMe)3 → HfCp(OMe)2⁺ + OCH3 + 2 e⁻", "ωB97M-V": 10.44, "PBE0-D3(BJ)": 10.29, "r²SCAN-D4": 10.37, "B2GP-PLYP-D3(BJ)": 10.51}], "agreement": {"margin": 0.05, "all methods": {"on_each_member's_sign": {"agree": 3, "disagree": 0}, "on_each_pair's_order": {"agree": 3, "disagree": 0}}, "PBE0-D3(BJ) against ωB97M-V": {"on_each_member's_sign": {"agree": 3, "disagree": 0}, "on_each_pair's_order": {"agree": 3, "disagree": 0}, "mean_difference": -0.177, "mean_absolute_difference_as_percent_of_the_mean_size": 1.6, "mean_absolute_difference_in_changes_between_members_as_percent_of_their_mean_size": 8.9}, "r²SCAN-D4 against ωB97M-V": {"on_each_member's_sign": {"agree": 3, "disagree": 0}, "on_each_pair's_order": {"agree": 3, "disagree": 0}, "mean_difference": -0.103, "mean_absolute_difference_as_percent_of_the_mean_size": 1.0, "mean_absolute_difference_in_changes_between_members_as_percent_of_their_mean_size": 15.2}, "B2GP-PLYP-D3(BJ) against ωB97M-V": {"on_each_member's_sign": {"agree": 3, "disagree": 0}, "on_each_pair's_order": {"agree": 3, "disagree": 0}, "mean_difference": 0.08, "mean_absolute_difference_as_percent_of_the_mean_size": 0.7, "mean_absolute_difference_in_changes_between_members_as_percent_of_their_mean_size": 2.5}}}, {"quantity": "the threshold at 0 K of dissociative attachment, with the electron on what remains, in eV", "methods_and_checks": ["A threshold is the least energy that an electron has to bring for the parts at rest, with no barrier or resonance calculated, and a negative one means that the step gives out energy. Single points in PySCF, in a triple-zeta basis with diffuse functions (quadruple zeta for CCSD(T)), on ωB97X-D3(BJ) structures, with a shared spin–orbit shift and, unless the value is vertical, zero-point energy. A member may never have been made. Each ion has the lowest form that any start reached. Other isomers weren't searched for, and may lie lower. Thresholds of attachment aren't checked against measurements."], "members": [{"member": "e⁻ + HfCp(OMe) → HfCp⁻ + OCH3", "note": "In ωB97M-V, HfCp(OMe) is a mixture of spins (⟨S²⟩ is 0.26, against 0.00 for a pure singlet), and no energy is corrected for that. In the reference determinant of CCSD(T), HfCp⁻ is a mixture of spins (⟨S²⟩ is 2.22, against 2.00 for a pure triplet), which makes CCSD(T) and B2GP-PLYP-D3(BJ) less sure.", "ωB97M-V": 5.03, "PBE0-D3(BJ)": 4.61, "r²SCAN-D4": 4.62, "B2GP-PLYP-D3(BJ)": 5.09, "CCSD(T)": 4.85}, {"member": "e⁻ + HfCp(OMe)2 → HfCp(OMe)⁻ + OCH3", "note": "In the reference determinant of B2GP-PLYP-D3(BJ), HfCp(OMe)⁻ is a mixture of spins (⟨S²⟩ is 0.94, against 0.75 for a pure doublet), which makes B2GP-PLYP-D3(BJ) less sure.", "ωB97M-V": 4.7, "PBE0-D3(BJ)": 4.63, "r²SCAN-D4": 4.7, "B2GP-PLYP-D3(BJ)": 4.86}, {"member": "e⁻ + HfCp(OMe)3 → HfCp(OMe)2⁻ + OCH3", "ωB97M-V": 4.86, "PBE0-D3(BJ)": 4.64, "r²SCAN-D4": 4.65, "B2GP-PLYP-D3(BJ)": 4.83}], "agreement": {"margin": 0.05, "all methods": {"on_each_member's_sign": {"agree": 3, "disagree": 0}, "on_each_pair's_order": {"agree": 0, "disagree": 1, "too_close_to_tell": 2}}, "PBE0-D3(BJ) against ωB97M-V": {"on_each_member's_sign": {"agree": 3, "disagree": 0}, "on_each_pair's_order": {"agree": 0, "disagree": 0, "too_close_to_tell": 3}, "mean_difference": -0.237, "mean_absolute_difference_as_percent_of_the_mean_size": 4.9, "mean_absolute_difference_in_changes_between_members_as_percent_of_their_mean_size": 106.1}, "r²SCAN-D4 against ωB97M-V": {"on_each_member's_sign": {"agree": 3, "disagree": 0}, "on_each_pair's_order": {"agree": 0, "disagree": 1, "too_close_to_tell": 2}, "mean_difference": -0.207, "mean_absolute_difference_as_percent_of_the_mean_size": 4.2, "mean_absolute_difference_in_changes_between_members_as_percent_of_their_mean_size": 124.2}, "B2GP-PLYP-D3(BJ) against ωB97M-V": {"on_each_member's_sign": {"agree": 3, "disagree": 0}, "on_each_pair's_order": {"agree": 2, "disagree": 0, "too_close_to_tell": 1}, "mean_difference": 0.0633, "mean_absolute_difference_as_percent_of_the_mean_size": 1.7, "mean_absolute_difference_in_changes_between_members_as_percent_of_their_mean_size": 57.6}}}]}